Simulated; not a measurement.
{"formula": "Y2Ga2Al", "space_group": "Immm", "property": "optical response and colour of a metal", "method": {"name": "r²SCAN", "program": "dft", "known_error": "In our tests on 21 metals, its reflectance near 633 nm missed the measured one by 4 percentage points in the median, but by 19 to 28 in copper, TiN and AuAl₂, and in an earlier test by 38 in VN."}, "notes": ["The spectrum is that of independent particles, without local fields or spin–orbit coupling. The free electrons' damping isn't calculated, but taken as 0.1 eV. The transitions between bands are smeared by 0.1 eV, and their lifetimes, which would smooth peaks and dips, are left out.", "A reflectance is a flat surface's at normal incidence, and the colour is that of its mirror reflection in daylight. They and ε are means over polarisations. The film is free-standing and has that mean ε, and the sunlight is AM1.5G. The sphere is far smaller than the wavelength, and a value for a range is a mean over photon energy.", "These are the figures of the magnetic order that is given, and can change much with that order. The plasma energy and colour can be far off if the moments are false.", "The lowest plasmon is taken as the first energy at which ε₁ rises through zero with an ε₂ under 2, or under 5 if that zero is sharp. The strongest peak of energy loss can lie far higher. Over 8 eV ε₁ often grazes zero, so the plasmon can be many eV wide, and another zero could have counted. Its energy hasn't been tested against measurement."], "caution": "The crystal's structure or ground state is in some doubt; see the notes after the results.", "structure": {"cell": {"a": 4.105, "b": 5.863, "c": 9.058}, "sites": [["Y", "4i", 0, 0, 0.29], ["Ga", "4g", 0, 0.2774, 0], ["Al", "2b", 0, 0.5, 0.5]], "relaxed_in": "r²SCAN", "starting_structure": "a calculated one from the Alexandria database"}, "values": {"unscreened_plasma_energy_of_free_electrons_eV": 4.47, "least_unscreened_plasma_energy_over_polarisations_eV": 2.83, "polarisation_of_plasmon_and_onset": "along a", "lowest_plasmon_eV": 13.84, "interband_onset_eV": null, "reflectance_percent": {"450 nm": 47, "550 nm": 49, "633 nm": 50, "650 nm": 51}, "permittivity_at_633_nm": {"ε1": -0.53, "ε2": 17}, "interband_ε2": {"0.5 eV": 26, "0.75 eV": 25, "1 eV": 29, "1.25 eV": 21, "1.5 eV": 18, "2 eV": 16, "3 eV": 11, "5 eV": 7.8}, "plasmonic_quality_−ε1/ε2_at_633_nm": 0.03, "colour_CIELAB": {"L*": 75, "a*": 1, "b*": 2, "C*": 2}, "sunlight_absorbed_by_an_opaque_piece_percent": 45, "daylight_through_a_10_nm_film_percent": 30, "width_of_hyperbolic_range_eV": 0.0, "absorption_of_a_small_sphere_in_water_um2_per_um3": {"400 to 700 nm": 17, "700 to 1350 nm": 5.8}, "mean_interband_ε2_from_800_to_2500_nm": 24}, "ground_state": {"method": "r²SCAN", "program": "dft", "energy_above_hull_meV_per_atom": 53, "magnetic_order": "ferromagnetic"}, "notes_on_the_results": {"notes": ["The free electrons' plasma energy is 4.47 eV (5.2 along a, 4.9 along b and 2.8 along c). The plasmon is given for light polarised along a, where the crystal conducts best. That polarisation's ε₁ first rises through zero at 2.12 eV, but with an ε₂ of 12 that is too damped to count as a plasmon. The lowest zero that is sharp, or has little loss, is the plasmon at 13.84 eV.", "For light polarised along a, the ε₂ of the transitions between bands is already over 1 at 0.3 eV, the lowest energy that is looked at, so no onset is given. A clear window, in which it stays under 1 just above the plasmon, is looked for only where the plasmon lies under 5 eV.", "At 633 nm, by axis, ε is −1.1 + 11i along a, −4.2 + 23i along b and 3.7 + 15i along c. Depending on the polarisation, it reflects 47% along a, 60% along b and 45% along c, a contrast of 15 points.", "The absorption of a small sphere of it in water has no strong, clear peak between 0.5 and 5 eV, but rises to 67 μm² per μm³ by 5 eV. The sphere's plasmon needs ε₁ near −3.5 and a small ε₂.", "From 0.64 eV to 4.08 eV, ε₁ is negative for one polarisation and positive for another, and that is the widest of several such stretches. But to count as hyperbolic it has to be larger in size than ε₂ in both, and no such range is 0.05 eV wide. Within that stretch it comes nearest at 1.36 eV, where ε is −14 + 17i along a, −11 + 25i along b and 14 + 17i along c.", "The remaining notes are on the crystal's structure and ground state.", "Another structure of this formula, one from Alexandria in space group P4/mbm, lies 50 meV per atom below the crystal.", "DFT often gives a metal weak moments that the real one lacks, so this one's may not be real."]}, "run_times": {"this_property": ["r²SCAN single point with independent-particle optics (5 atoms, 864 k-points, 432-point k-mesh for the optics, 69 bands, k·p interpolation between the k-points, spin-polarised): 2.1 min on 4 vCPUs (Intel Xeon)."]}}